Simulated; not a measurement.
{"formula": "Cs2CuF6", "space_group": "I4/mmm", "property": "Bader charges", "method": {"name": "r²SCAN, with Bader's analysis of the density", "program": "our DFT code", "known_error": "In our tests on over 100 crystals, our DFT code's and VASP's mean charges of an element differed by 0.01 e in the median, and by about 0.3 e at most, in perchlorates, where our DFT code's match a calculation with all the electrons."}, "notes": ["Sites are numbered by element in the order of the structure's list, and are given only where an element's atoms differ by 0.05 e or more.", "A Bader charge is not an oxidation state: in a salt it's usually smaller, and in an alloy it also counts how the atoms share the space.", "Our own script averages the atoms' charges, and gives any maximum of the density on a bond between two like atoms of a non-metal or metalloid to those atoms.", "The remaining notes are on the crystal's structure and ground state.", "r²SCAN can choose the wrong magnetic order, or give one to a crystal that really has none."], "caution": "The crystal's structure or ground state is in some doubt; see the notes after the results.", "structure": {"cell": {"a": 6.425, "c": 8.615}, "sites": [["Cs", "4d", 0, 0.5, 0.25], ["Cu", "2a", 0, 0, 0], ["F", "4e", 0, 0, 0.2038], ["F", "8h", 0.2047, 0.2047, 0]], "relaxed_in": "r²SCAN", "starting_structure": "a measured one from the Crystallography Open Database"}, "values": {"mean_charges_e": {"Cs": 0.94, "Cu": 1.81, "F": -0.62}, "charges_of_unlike_sites_e": {"F1": -0.56, "F2": -0.64}, "mean_basin_volumes_Å3": {"Cs": 34.6, "Cu": 6.3, "F": 15.5}}, "ground_state": {"method": "r²SCAN", "program": "our DFT code", "energy_above_hull_meV_per_atom": 0, "magnetic_order": "ferromagnetic", "kind_of_order_is_decided_in_this_method": false}, "notes_on_the_results": {"notes": ["The basins leave out 5% of the cell, where the density is under 0.001 electrons per bohr³.", "The remaining notes are on the crystal's structure and ground state.", "The crystal's relaxation began in space group Fm-3m with 9 atoms in the primitive cell, and didn't keep that symmetry.", "Learned potentials relaxed some other structures of this formula and put them higher, and DFT didn't calculate them, so one may still be lower.", "The magnetic order is undecided, since the lowest states are too close to rank with confidence.", "Without a U, the gap in r²SCAN of a compound with moments on an open d shell can be several times too narrow."]}, "run_times": {"this_property": ["Our DFT code, r²SCAN single point with Bader charges (9 atoms, 192 k-points, spin-polarised): 25 s on 4 vCPUs (AMD EPYC)."]}}